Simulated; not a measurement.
{"formula": "NiRhO4", "space_group": "Cmmm", "property": "magnetocrystalline anisotropy and orbital moments", "method": {"name": "r²SCAN with spin–orbit coupling, by second variation with a local stand-in for r²SCAN's exchange–correlation kernel in the spins' response", "program": "dft", "known_error": "On 20 ferromagnetic metals in our tests, given their measured structures and orders, it had the measured easy direction for 15 and the anisotropy constant within a factor of two for 10, but another order can reverse its sign."}, "notes": ["These values belong to the calculated collinear order, which may well not be the real one, and another order would have others.", "The finest k-mesh has 5,488 points, with 46 empty bands and a smearing of 0.1 eV.", "An element's sites are numbered as they come in the structure.", "The remaining notes are on the crystal's structure and ground state.", "r²SCAN+U can choose the wrong magnetic order, or give one to a crystal that really has none."], "caution": "The crystal's structure or ground state is in some doubt; see the notes after the results.", "values": {"anisotropy_constant_MJ_per_m3": null}, "structure": {"cell": {"a": 6.209, "b": 6.293, "c": 3.032}, "sites": [["Ni", "2a", 0, 0, 0], ["Rh", "2c", 0.5, 0, 0.5], ["O", "4h", 0.197, 0, 0.5], ["O", "4i", 0, 0.3033, 0]], "relaxed_in": "r²SCAN+U (U = 2.4 eV on Ni)", "starting_structure": "a calculated one from the Open Quantum Materials Database"}, "ground_state": {"method": "r²SCAN+U", "program": "dft", "energy_above_hull_meV_per_atom": 90, "magnetic_order": "ferrimagnetic"}, "notes_on_the_results": {"notes": ["None of the figures below is given as a value, since it is an oxide or a halide that comes out as a metal, which is often false and then spoils the anisotropy.", "Spin–orbit coupling is added to the collinear state by second variation. In r²SCAN the spin moments within atomic spheres are Ni −0.79, Rh 0.41, O1 0.20, O2 0.03 μB. This calculation leaves out the U, so its moments and gap differ from the ground state's. The magnetic atoms are taken to be those of Ni.", "The easiest direction comes out as b. Spins along a cost 0.372 meV per magnetic atom more, and along c, the hardest, 0.606. The barrier between the first two is K = 1.01 MJ/m³, to within about 0.18 from the k-points and their smearing.", "Orbital moments within atomic spheres, in second variation, with the spins along b and then along a, and positive where parallel to the atom's spin: Ni 0.044 and 0.021; Rh −0.002 and 0.011; O1 0.003 and −0.003; O2 0.003 and 0.002 μB.", "The remaining notes are on the crystal's structure and ground state.", "The crystal comes out as a metal with its U, which suits insulators: a U favours moments, and an order of charges or orbitals that would open a gap can be missed.", "The ground state leaves out spin–orbit coupling, which is strong on Rh, and can change or remove the moments, and with them the order and any gap."]}, "run_times": {"this_property": ["r²SCAN single point with force-theorem magnetic anisotropy, 2 runs (6 atoms, 686 k-points, spin-polarised): 87 to 88 s each on 4 vCPUs (Intel Xeon).", "r²SCAN single point with force-theorem magnetic anisotropy, 2 runs (6 atoms, 686 k-points, 5,488-point k-mesh for the non-self-consistent bands, spin-polarised): 41 to 62 s each on 16 vCPUs.", "pymatgen, Ewald sums of magnetic dipoles: 1 s on 4 vCPUs (Intel Xeon).", "Together these used 39 vCPU-minutes."]}}